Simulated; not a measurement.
{"step": "CHCHCHCHCH* → CHCHCHCH* + CH*", "face": "TiN(100)", "about": "Part of a network of reactions for the thermal atomic layer deposition of TiN on itself. The slab was cut from the crystal at rev-vdW-DF2's lattice (a = 4.230 Å), and is 6.4 Å thick, with its lowest 50% of atoms held and N and Ti outermost. In rev-vdW-DF2 it had the lowest surface energy of 6 endings with the film's own formula, of 6 low-index faces that aren't polar, each in its smallest cell. In rev-vdW-DF2's tests of this slab with Cl, CO and an adatom, a finer k-mesh than the energies' moved an energy of adsorption by up to 0.03 eV (1.4%), a wider cell (where the site was the same) by 0.010 eV (0.5%), and more held layers by 0.12 eV (6.2%), where the percentages are of those energies' mean size. Its low work function can bring the program's warning of density in the vacuum, but 7.5 Å more vacuum moved the energies of NH₃, NH₂ and Br by under 0.001 eV (0.1% of their binding). Vibrations are taken on a rigid slab, so by the reduced mass the stretch of a bond to one of its N, other than H's, can be a quarter or more too low.", "method": "Plane-wave PAW DFT in our DFT code. rev-vdW-DF2 made the structures and vibrations, from starts that learned potentials proposed, and r²SCAN+rVV10, optB88-vdW and RPBE are single points on those structures. optB88-vdW is close kin to rev-vdW-DF2, so their agreement shows little, and RPBE has no dispersion, so it binds large fragments too weakly. A star marks what is adsorbed. Each fragment is alone in its cell on a clean face, where a film that grows is crowded and rough. Energies are electronic, with no zero-point energy unless they say so. The slab is Ti48N48, with its lowest 48 atoms held, in a cell of 1.07 nm² by 25 Å, with a dipole correction. Its k-mesh is 2×2 shifted for structures and 3×3 for energies, which are extrapolated from a Gaussian smearing of 0.2 eV. Each energy had a search for lower electronic states. rev-vdW-DF2's also tested for a magnet, and the other methods have spin only where it found one. Wavenumbers are with the slab held still, so by the reduced mass the stretch of a bond to one of its atoms is too low, by up to about half where that atom is much the lighter. Reactants and products are each at their lowest found, and apart, from runs that aren't among those timed here. Atoms count as bonded within 1.22 times the sum of their covalent radii plus 0.1 Å, and hollows of different stacking aren't told apart.", "search": "The learned potential PET-MAD began 18 scans and 40 guesses with the bonds half made, and refined the lowest, which it also tried at 24 other places. Another learned potential climbed from 32 copies of the lowest tops. DFT tried 2 of the lowest paths, and a lower one may exist. Moves between sites and conformers are taken to be faster than the step. One calculator jumped between all these structures, which is the likely cause of any warning on its trajectory's energy.", "known_errors": ["Against 15 barriers of small molecules on Ru, Rh, Ir and NiAl, derived from measurements (three are those of functionals that match molecular beams, one of them RPBE), the mean absolute error was 0.41 eV (46% of the mean size) in rev-vdW-DF2, 0.50 (55%) in r²SCAN+rVV10, 0.35 (39%) in optB88-vdW and 0.16 (18%) in RPBE. On average rev-vdW-DF2 put the 7 from the gas 0.56 eV (77%) too low, the 5 splittings on the surface 0.29 eV (31%) too low and the 3 recombinations 0.28 eV (22%) too high. In rev-vdW-DF2, 29 differences between them of over 0.2 eV (0.87 on average) were 58% off, and 86% had the right sign. So rev-vdW-DF2 missed our pass mark (0.2 eV and 25%, with differences under 50% off and 85% right in sign). RPBE met it. Trends between faces are barely tested. No measured case had a halogen, a precursor or a large ligand, or was on Mo or a silicide.", "A random 162 steps were searched again on PET-MAD alone, about three times as hard and from another seed. In rev-vdW-DF2 its top was over 0.1 eV lower (about 14% of a typical barrier) in 24, and that much higher in 11. Only 10 of the lower ones were converged saddles that lead to the products, and those were at most 0.5 eV lower.", "As a test of the program alone, VASP made r²SCAN+rVV10 single points on the same structures for 1099 steps of smaller fragments without spin. Its barriers differed from our DFT code's by a mean 0.004 eV (0.6% of their mean size), and by at most 0.03."], "outcome": "The top is a saddle that was converged on DFT's forces, with a negative curvature along its mode. DFT relaxations from its two sides gave the structures before and after it. Those could stop at 0.05 eV/Å, so either may be a shelf and no true minimum.", "top_above_the_reactants_eV": {"rev-vdW-DF2": 1.49, "r²SCAN+rVV10": 1.6, "optB88-vdW": 1.56, "RPBE": 1.62, "range": "0.13 eV, 8% of their mean size (0.11 eV without RPBE)"}, "reaction_energy_eV": {"rev-vdW-DF2": 1.11, "r²SCAN+rVV10": 1.12, "optB88-vdW": 1.14, "RPBE": 1.1, "range": "0.04 eV, 4% of their mean size (0.03 eV without RPBE)", "signs": "agree"}, "rates": {"about": "By transition-state theory, at kT/h over the highest in free energy of the top and the two sides, with no tunnelling, diffusion or count of equivalent paths. Where two fragments meet, a constant is per site, and is to be multiplied by both coverages. The adsorbate's atoms vibrate harmonically on a rigid slab, with imaginary modes and those under 50 cm⁻¹ raised to that, which understates the entropy of what is loosely bound.", "°C": [200, 300, 400], "forward": {"rev-vdW-DF2_zero_point_change_to_the_top_eV": -0.03, "rev-vdW-DF2_prefactor_over_the_top_at_300_°C_per_s": "5.8e+12", "log10_rate_constant_per_s": {"rev-vdW-DF2": [-2.9, -0.1, 1.8], "r²SCAN+rVV10": [-4.1, -1.1, 1.0], "optB88-vdW": [-3.7, -0.8, 1.3], "RPBE": [-4.3, -1.3, 0.8], "range": [1.4, 1.2, 1.0], "range_without_RPBE": [1.2, 1.0, 0.8]}}, "backward": {"rev-vdW-DF2_zero_point_change_to_the_top_eV": 0.02, "rev-vdW-DF2_prefactor_over_the_top_at_300_°C_per_s": "1.7e+12", "log10_rate_constant_per_s": {"rev-vdW-DF2": [8.0, 8.8, 9.3], "r²SCAN+rVV10": [6.9, 7.8, 8.5], "optB88-vdW": [7.5, 8.3, 8.9], "RPBE": [6.6, 7.6, 8.2], "range": [1.4, 1.2, 1.1], "range_without_RPBE": [1.1, 1.0, 0.8]}}}, "in_rev-vdW-DF2": {"apart": {"CHCHCHCHCH*": "C to 1 Ti (×3); H to 1 Ti", "CH*": "C to 1 N and 2 Ti", "CHCHCHCH*": "C to 1 Ti (×2)"}, "along_the_path": {"before": {"eV_against_the_top_on_the_structures_mesh": -1.34, "parting_C1–C3_Å": 1.5, "bonded": "C to 1 N and 1 Ti; C to 1 Ti (×2)"}, "top": {"eV_against_the_top_on_the_structures_mesh": 0.0, "parting_C1–C3_Å": 2.33, "bonded": "C to 1 N and 2 Ti; C to 1 Ti (×2)"}, "after": {"eV_against_the_top_on_the_structures_mesh": -0.12, "parting_C1–C3_Å": 3.12, "bonded": "C to 1 N and 3 Ti; C to 1 Ti (×2)"}}, "at_the_top": {"bonds_to_the_slab_Å": {"C1–N(s)": [1.4], "C1–Ti(s)": [2.08, 2.34], "C3–Ti(s)": [2.12], "C9–Ti(s)": [2.12]}, "own_bonds_Å": {"C3–C5": 1.37, "C5–C7": 1.44, "C7–C9": 1.37}, "bader_charge_e": -0.97, "bader_charges_e": {"C1": -0.07, "C3": -0.36, "C5": -0.05, "C7": -0.06, "C9": -0.43}, "work_function_eV": {"clean": 3.17, "with_it": 3.83}, "d_band_centre_of_the_bonded_atoms_when_clean_eV": 0.79, "largest_move_of_a_slab_atom_Å": 0.3, "wavenumbers_cm-1": "161i 92 111 192 262 306 367 402 427 479 590 701 739 777 819 920 933 960 1056 1132 1164 1277 1315 1428 1502 2891 2919 2960 2988 2994", "structure_Å": "C1 0.00 0.00 1.25; H2 -0.49 0.40 2.15; C3 1.87 1.00 2.22; H4 2.58 0.23 2.56; C5 1.40 1.80 3.24; H6 1.86 1.68 4.23; C7 0.28 2.72 3.23; H8 0.10 3.16 4.22; C9 -0.59 3.01 2.21; H10 -1.40 3.69 2.56; Ti(s) 0.18 -1.62 -0.05; Ti(s) 1.80 0.96 0.11; N(s) -0.33 0.58 0.02; Ti(s) -0.70 2.77 0.11"}}, "run_times": ["a search for a fragment's poses with the learned potential PET-MAD (106 atoms): 465 s on 16 vCPUs (AMD EPYC).", "a search for a step's saddles with the learned potential PET-MAD (106 atoms): 2,278 s on 16 vCPUs (Intel Xeon).", "rev-vdW-DF2 search for a saddle and its ends in our DFT code, with the learned potential PET-MAD choosing the steps (106 atoms): 946 s on 16 vCPUs (Intel Xeon).", "rev-vdW-DF2 relaxation of a slab in our DFT code (96 atoms): 72 s on 16 vCPUs (Intel Xeon).", "rev-vdW-DF2 single point on a slab in our DFT code, with a search for lower electronic states, 3 runs (96 to 106 atoms): 53 to 557 s each on 16 vCPUs (AMD EPYC, Intel Xeon).", "r²SCAN+rVV10 single point on a slab in our DFT code, with a search for lower electronic states, 2 runs (96 to 106 atoms): 141 to 384 s each on 16 vCPUs (AMD EPYC, Intel Xeon).", "optB88-vdW single point on a slab in our DFT code, with a search for lower electronic states, 2 runs (96 to 106 atoms): 53 to 133 s each on 16 vCPUs (AMD EPYC, Intel Xeon).", "RPBE single point on a slab in our DFT code, with a search for lower electronic states, 2 runs (96 to 106 atoms): 96 to 125 s each on 16 vCPUs (Intel Xeon).", "searches for saddles and their ends with a learned potential, and not DFT (106 atoms): 23 s on one shared H100.", "rev-vdW-DF2 force constants of an adsorbate by finite differences in our DFT code, 2 runs (106 atoms): 531 to 1,082 s each on 16 vCPUs (AMD EPYC, Intel Xeon)."]}